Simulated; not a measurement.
{"formula": "Y3RuZn8", "space_group": "R3m", "property": "plasma frequency and Fermi velocity", "method": {"name": "r²SCAN", "program": "The DFT code and BoltzTraP2 26.3.1", "known_error": "In our tests on 28 metals, its plasma frequencies missed the measured ones by 13% in the median and were mostly too high, most of all in the magnets Fe and FeSn, at 1.7 and 2.6 times the measured."}, "notes": ["BoltzTraP2 interpolated the bands from 132 irreducible k-points. The sums over the Fermi surface are at 300 K, without spin–orbit coupling. The plasma frequency is Drude's, unscreened. All electrons are taken to have one mean free path λ, which isn't calculated. Correlations that make electrons heavier are left out."], "structure": {"cell": {"a": 5.22, "c": 26.328}, "sites": [["Y", "3a", 0, 0, 0], ["Y", "3a", 0, 0, 0.1258], ["Y", "3a", 0, 0, 0.5169], ["Ru", "3a", 0, 0, 0.6245], ["Zn", "3a", 0, 0, 0.3165], ["Zn", "3a", 0, 0, 0.8184], ["Zn", "9b", 0.1676, 0.8324, 0.9044], ["Zn", "9b", 0.17, 0.83, 0.3965]], "relaxed_in": "r²SCAN", "starting_structure": "a calculated one from the Alexandria database"}, "values": {"plasma_frequency_eV": 2.76, "rms_fermi_velocity_1e5_m_per_s": 3.61, "resistivity_times_mean_free_path_1e-16_ohm_m2": 24.6, "lowest_plasma_frequency_eV": 2.21, "highest_plasma_frequency_eV": 3.0, "resistivity_times_mean_free_path_along_best_axis_1e-16_ohm_m2": 20.9, "resistivity_times_mean_free_path_along_worst_axis_1e-16_ohm_m2": 38.5}, "ground_state": {"method": "r²SCAN", "program": "dft", "energy_above_hull_meV_per_atom": 82, "magnetic_order": "none"}, "notes_on_the_results": {"notes": ["The plasma frequency is 3.00 eV in the ab plane and 2.21 along c, with a root mean square of 2.76. On their own k-mesh, these sums have 0.39 states per eV and atom at the Fermi level.", "The resistivity times λ is 20.9 × 10⁻¹⁶ Ω m² in the ab plane and 38.5 along c, with a harmonic mean of 24.6."]}, "run_times": {"this_property": ["r²SCAN single point with band energies (12 atoms, 256 k-points, bands at 48 k-points): 39 s on 4 vCPUs (Intel Xeon).", "r²SCAN single point with band energies, 2 runs (12 atoms, 256 k-points): 13 s (bands at 132 k-points) and 62 s (bands at 320 k-points) on 16 vCPUs (Intel Xeon).", "BoltzTraP2, band interpolation and Boltzmann transport, 2 runs (12 atoms, 6 bands): 5 s (48 irreducible k-points) and 5 s (132 irreducible k-points) on 4 vCPUs (Intel Xeon).", "Together these used 23 vCPU-minutes."]}}